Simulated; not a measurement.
{"formula": "BaFeN3", "space_group": "Cmcm", "property": "magnetic ground state among collinear orders", "method": {"name": "r²SCAN", "program": "dft", "known_error": "On insulators without a U in our tests, it told rightly whether a magnet has a net moment or is an antiferromagnet in 124 of 135, missed measured ordered moments by 0.4 μB on average, and gave an order to 9 of 22 that really have none. Its competing phases and elements may have used any of our builds. Put on one zero, their energies agreed within 0.13 meV per atom in nine of ten, but about one magnetic run in fifty ended in another state."}, "notes": ["The moments are spins alone, and a site's is that within a sphere whose radius is about 0.4 of its atom's shortest bond.", "A label such as N2 counts that element's sites, in the structure's order."], "caution": "Some of these results are doubtful; see the notes after them.", "structure": {"cell": {"a": 4.163, "b": 12.613, "c": 5.78}, "sites": [["Ba", "4c", 0, 0.3789, 0.25], ["Fe", "4c", 0, 0.0868, 0.25], ["N", "4a", 0, 0, 0], ["N", "8g", 0.1478, 0.6785, 0.25]], "relaxed_in": "r²SCAN", "starting_structure": "a calculated one from the Alexandria database"}, "values": {"magnetic_order": "antiferromagnetic", "kind_of_order_is_decided_in_this_method": true, "net_moment_μB_per_formula_unit": 0.0, "site_moments_μB": {"Fe": [2.45, -2.45], "N2": [0.14, -0.14]}, "list_of_orders": [{"order": "the ground state's order (spins opposed in all of the Fe–Fe pairs at 3.63 Å, none at 4.16 Å and all at 5.44 Å)", "energy_meV_per_magnetic_atom": -444}, {"order": "spins opposed in all of the Fe–Fe pairs at 3.63 Å, none at 4.16 Å and none at 5.44 Å", "energy_meV_per_magnetic_atom": -441}, {"order": "spins opposed in all of the Fe–Fe pairs at 3.63 Å, all at 4.16 Å and half at 5.44 Å (1.8 μB on Fe)", "energy_meV_per_magnetic_atom": -126}, {"order": "spins opposed in none of the Fe–Fe pairs at 3.63 Å, none at 4.16 Å and all at 5.44 Å", "energy_meV_per_magnetic_atom": -7.3}, {"order": "parallel spins", "energy_meV_per_magnetic_atom": 0}]}, "ground_state": {"method": "r²SCAN", "program": "dft", "energy_above_hull_meV_per_atom": 0}, "notes_on_the_results": {"notes": ["By their coarse meshes of k-points, the list's energies can be several meV off.", "In a separate calculation of its elastic constants at 0 K, a strain lowered the structure's energy, so it came out mechanically unstable. These values are for it undistorted.", "Spins are opposed in all of the Fe–Fe pairs at 3.63 Å and in none at 4.16 Å. The spins form alternating (001) layers, 2.9 Å apart. The pairs that N bridges at over 140° are Fe–N–Fe at 3.63 Å (180°), all opposed.", "This is the lowest state found from 21 collinear starts. The list's distances and energies, per Fe, are from rougher runs with fewer k-points, on one structure close to the final one. With the two compared states relaxed and with the full k-points, this state lies 416 meV per Fe below parallel spins. The list leaves out further states, from +80 up. In the list, the states at −126, −7.3 and 0 are metals.", "Without a U, the gap in r²SCAN of a compound with moments on an open d shell can be several times too narrow."]}}